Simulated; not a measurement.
{"formula": "VN", "space_group": "Fm-3m", "property": "dilute substitutional solute", "of": {"solute": "P"}, "method": {"name": "r²SCAN supercell, relaxed in a fixed cell and corrected for its strain", "program": "dft", "known_error": "In pure non-magnetic metals, plain r²SCAN missed 22 measured heats of solution by 0.13 eV on average and up to 0.5, 32 changes of volume by 0.6 Å³ and up to 3.8, with transition metals' the worst, and 18 bindings with a vacancy by 0.07 eV and up to 0.2, and all three heats at saturation were 0.3 to 0.7 eV too high; no compound was checked; no magnet was checked in this functional."}, "notes": ["One atom of P took the place of one of V or N in an antiferromagnetic supercell of 88 atoms that repeats every 9.7 Å, and the atoms were relaxed in the fixed cell. Each of two unlike sites was calculated.", "No site between the atoms was calculated. Each relaxation kept its starting symmetry, so a lower form with less would have been missed. Zero-point motion and the entropy of vibrations are left out.", "The remaining notes are on the crystal's structure and ground state.", "A real form can lie above another if it is made at high pressure or temperature. DFT can also misrank two forms, as r²SCAN puts rutile above anatase, and hcp Co above bcc.", "r²SCAN can give a metal moments that are too large, or that the real one lacks, and can choose the wrong order."], "caution": "The crystal's structure or ground state is in some doubt; see the notes after the results.", "structure": {"cell": {"a": 4.148}, "sites": [["V", "4a", 0, 0, 0], ["N", "4b", 0.5, 0.5, 0.5]], "relaxed_in": "r²SCAN", "starting_structure": "a measured one from the Crystallography Open Database"}, "values": {"replaces": "V", "heat_of_solution_from_its_element_eV": 2.05, "chemical_potential_of_the_replaced_atom_for_that_heat_from_its_element_eV": -1.42, "heat_of_solution_at_saturation_eV": 2.47, "change_of_volume_Å3_per_solute_atom": -1.6}, "ground_state": {"method": "r²SCAN", "program": "dft", "energy_above_hull_meV_per_atom": 132, "magnetic_order": "antiferromagnetic"}, "notes_on_the_results": {"notes": ["Its heat of solution on V is 2.05 eV, counted from black P (space group Cmce; measured enthalpies start from red P or else from white P, which lies higher). That is for the growth of the host that favours the solute most, with a chemical potential, counted from the element at 0 K, of −1.42 eV for V, in equilibrium with N₂ gas at 1000 K and 1 bar. It would be 2.27 eV on N, in the growth that favours each. At saturation the heat on V is 2.47 eV, with chemical potentials, counted from the elements at 0 K, of −0.42 eV for P and −1.42 eV for V, in equilibrium with N₂ gas at 1000 K and 1 bar and solid VP from the Materials Project. The higher that is, the less dissolves.", "Relaxing moves the nearest atoms: 6 N by 0.22 Å inwards on average. By the cell's stress and the host's bulk modulus, each atom of P would shrink the crystal by 1.6 Å³, or 18% of a mean atom's volume. The P has next to no moment.", "The remaining notes are on the crystal's structure and ground state.", "The crystal lies 132 meV per atom above another structure of this formula, one from the Materials Project in space group P-6m2.", "In its magnetic order, a distortion strains the crystal by up to 2.0%, which is averaged out in the structure that is given."]}, "run_times": {"this_property": ["Choice of a supercell: 2 s on 16 vCPUs (AMD EPYC).", "r²SCAN single point, 5 runs (spin-polarised): from 24 s (4 atoms, 4,620 k-points) to 7.8 min (88 atoms, 210 k-points) on 16 vCPUs (AMD EPYC), summing to 16 min.", "r²SCAN relaxation in a fixed cell, 4 runs (88 atoms, 3×3×3 k-mesh, spin-polarised): from 1.9 min (4 steps) to 2.6 min (7 steps) on 16 vCPUs (AMD EPYC), summing to 9.0 min.", "Together these used 6.8 vCPU-hours.", "Its runs, timed or not, include those on the perfect crystal, but not any shared ones behind its elements' energies and its competing phases."]}}